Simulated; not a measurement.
{"formula": "Pd4Cu2Ga", "space_group": "P1", "property": "relaxed structure and formation energy", "method": {"name": "r²SCAN", "program": "dft", "known_error": "On alloys and other crystals with few anions or none in our tests, it missed measured formation enthalpies by 0.05 eV per atom and volumes by 1.5% on average. Its competing phases and elements may have used any of our builds. Put on one zero, their energies agreed within 0.13 meV per atom in nine of ten, but about one magnetic run in fifty ended in another state."}, "notes": ["A learned potential took the relaxation's first steps, and DFT finished it. No distortion of lower symmetry was looked for, except any that an order of spins or orbitals brings, so the crystal may be unstable against one.", "The hull is built from a list of measured and predicted phases of these elements, in the same method. Most of those were relaxed by a learned potential and then loosely by DFT, which in a few left the potential's cell as it was.", "In our tests the cohesive energies of 22 transition metals missed by 0.4 eV per atom on average, and a compound carries its elements' errors in proportion.", "The states at the Fermi level are averaged over about 0.1 eV.", "A label such as Pd1 counts that element's sites, in the structure's order.", "The formation energy is relative to fcc Pd (ferromagnetic in r²SCAN, unlike the real metal; the moments lower that metal by about 10 meV per Pd atom), fcc Cu and α-Ga.", "Our list of phases has no other structure of this formula, so none was compared."], "structure": {"cell": {"a": 5.343, "b": 6.279, "c": 6.608, "alpha": 113.15, "beta": 94.84, "gamma": 103.51}, "sites": [["Pd", "1a", 0, 0, 0], ["Pd", "1a", 0.0437, 0.314, 0.4454], ["Pd", "1a", 0.204, 0.8442, 0.2882], ["Pd", "1a", 0.2647, 0.1428, 0.7217], ["Pd", "1a", 0.3789, 0.4429, 0.1726], ["Pd", "1a", 0.5049, 0.0036, 0.0166], ["Pd", "1a", 0.6399, 0.57, 0.8467], ["Pd", "1a", 0.7632, 0.1358, 0.7072], ["Cu", "1a", 0.4102, 0.7288, 0.586], ["Cu", "1a", 0.7212, 0.8565, 0.2857], ["Cu", "1a", 0.8574, 0.4272, 0.1389], ["Cu", "1a", 0.8943, 0.7126, 0.557], ["Ga", "1a", 0.1429, 0.5746, 0.8702], ["Ga", "1a", 0.534, 0.2705, 0.433]], "relaxed_in": "r²SCAN", "before_relaxation": {"source": "a calculated one from the Alexandria database", "space_group": "P1", "cell": {"a": 5.413, "b": 6.358, "c": 6.686, "alpha": 113.09, "beta": 95.1, "gamma": 103.49}, "sites": [["Pd", "1a", 0, 0, 0], ["Pd", "1a", 0.0458, 0.3127, 0.4451], ["Pd", "1a", 0.2046, 0.8447, 0.2884], ["Pd", "1a", 0.2664, 0.1423, 0.7221], ["Pd", "1a", 0.3775, 0.4427, 0.172], ["Pd", "1a", 0.5047, 0.0035, 0.0166], ["Pd", "1a", 0.6405, 0.5699, 0.8471], ["Pd", "1a", 0.7655, 0.1369, 0.7078], ["Cu", "1a", 0.4122, 0.729, 0.5858], ["Cu", "1a", 0.7218, 0.8564, 0.2857], ["Cu", "1a", 0.8565, 0.4271, 0.1396], ["Cu", "1a", 0.8973, 0.7129, 0.5584], ["Ga", "1a", 0.144, 0.5737, 0.8705], ["Ga", "1a", 0.5351, 0.2704, 0.4332]]}}, "values": {"formation_energy_eV_per_atom": -0.296, "energy_above_hull_meV_per_atom": 73, "cohesive_energy_eV_per_atom": 4.16, "band_gap_eV": 0.0, "states_at_fermi_level_per_eV_per_atom": 0.37, "unenhanced_sommerfeld_coefficient_mJ_per_K2_per_mol_of_atoms": 0.88, "density_g_per_cm3": 10.64, "volume_Å3_per_atom": 13.88, "magnetic_order": "none", "dimensions_of_bonding": 3, "is_polar": true, "nearest_neighbours_Å": {"Cu–Cu": 2.5, "Pd–Ga": 2.54, "Pd–Cu": 2.57, "Pd–Pd": 2.66}, "neighbours": {"Pd1": "8 Pd at 2.66 to 2.78 Å, 3 Cu (1 at 2.69, 1 at 2.78 and 1 at 2.79 Å) and 1 Ga at 2.78 Å [cuboctahedron]", "Pd2 and Pd7": "3 Ga at 2.55 to 2.70 Å, 4 Cu at 2.59 to 2.74 Å and 5 Pd at 2.67 to 3.07 Å", "Pd3": "2 Ga at 2.55 and 2.59 Å, 5 Cu (1 at 2.58, 2 at 2.60 and 2 at 2.75 Å) and 5 Pd at 2.68 to 3.07 Å", "Pd4": "8 Pd at 2.66 to 2.77 Å, 2 Cu at 2.69 and 2.72 Å and 2 Ga at 2.73 and 2.75 Å [cuboctahedron]", "Pd5": "2 Ga at 2.54 and 2.76 Å, 4 Cu (2 at 2.58, 1 at 2.61 and 1 at 2.75 Å) and 6 Pd at 2.74 to 2.93 Å", "Pd6": "2 Ga at 2.57 and 2.67 Å, 3 Cu (2 at 2.61 and 1 at 2.64 Å) and 7 Pd at 2.66 to 2.84 Å [cuboctahedron]", "Pd8": "4 Cu at 2.57 to 2.73 Å, 2 Ga at 2.61 and 2.75 Å and 6 Pd at 2.66 to 2.84 Å [cuboctahedron]", "Cu1": "7 Pd at 2.57 to 2.72 Å, 3 Cu (1 at 2.63, 1 at 2.72 and 1 at 2.92 Å) and 2 Ga at 2.78 and 2.91 Å [cuboctahedron]", "Cu2": "3 Cu (1 at 2.50, 1 at 2.78 and 1 at 2.92 Å), 8 Pd at 2.58 to 2.79 Å and 1 Ga at 2.85 Å [cuboctahedron]", "Cu3": "8 Pd at 2.58 to 2.78 Å, 2 Cu at 2.60 and 2.78 Å and 2 Ga at 2.72 and 3.00 Å [cuboctahedron]", "Cu4": "4 Cu at 2.50 to 2.72 Å, 6 Pd at 2.65 to 2.75 Å and 2 Ga at 2.74 and 2.88 Å", "Ga1": "9 Pd at 2.55 to 2.78 Å and 3 Cu (1 at 2.72, 1 at 2.78 and 1 at 2.88 Å) [cuboctahedron]", "Ga2": "8 Pd at 2.54 to 2.73 Å and 4 Cu at 2.74 to 3.00 Å"}, "shortest_distances_of_other_pairs_Å": {"Ga–Ga": 3.71}, "lowest_mixture_of_other_formulas": [{"formula": "Pd6Cu5Ga", "space_group": "Cmmm", "share_of_atoms": 0.667, "formation_energy_eV_per_atom": -0.286, "structure_is_from": "OQMD"}, {"formula": "Pd13Ga5", "space_group": "C2/m", "share_of_atoms": 0.286, "formation_energy_eV_per_atom": -0.558, "structure_is_from": "the Materials Project"}, {"formula": "Pd4CuGa", "space_group": "Cmmm", "share_of_atoms": 0.048, "formation_energy_eV_per_atom": -0.398, "structure_is_from": "OQMD"}], "energy_above_that_mixture_meV_per_atom": 73}, "notes_on_the_results": {"notes": ["No lower state came from starting with parallel or opposed spins."]}, "run_times": {"relaxation_and_ground_state": ["The learned potential PET-MAD, first guess at the structure, which DFT may not use (14 atoms): 11 s on 4 vCPUs (Intel Xeon).", "r²SCAN single point (14 atoms, 48 k-points, spin-polarised): 70 s on 4 vCPUs (Intel Xeon).", "r²SCAN single point, 13 runs: from 9 s (14 atoms, 180 k-points, light settings) to 2.2 min (28 atoms, 105 k-points, spin-polarised, light settings) on 16 vCPUs, summing to 8.5 min.", "r²SCAN relaxation, 2 runs (14 atoms): 39 s (210 k-points, 6 steps) and 44 s (504 k-points, 4 steps) on 16 vCPUs.", "r²SCAN single point with band energies (14 atoms, 280 k-points, bands at 574 k-points): 2.3 min on 16 vCPUs (Intel Xeon).", "Together these used 3.3 vCPU-hours."]}}